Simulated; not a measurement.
{"property": "segregation of a dopant, solute or vacancy to a planar fault", "host": "Cu", "host_structure": "fcc", "fault": "intrinsic stacking fault on (1 1 1)", "guest": "Ir on a site of Cu", "series": ["Guests on sites of Cu at the intrinsic stacking fault on (1 1 1) in fcc Cu"], "definition": "A segregation energy is that of the cell with the guest at a site, less that with it at the reference, 11.4 Å from the fault's middle. A negative one means that the fault binds the guest.", "method": "r²SCAN, with plane waves and PAW, in a fixed periodic cell of 132 sites, in which the faults lie 23 Å apart and the guest 8.8 Å from its images. The learned potential PET-MAD, which knows no charge, relaxed 15 starts, with the guest or its neighbours pushed off each site. r²SCAN relaxed every atom, from each ideal site, keeping each start's symmetry. The plane waves faded out smoothly about a cutoff of 570 eV, with Gaussian smearing of 0.2 eV, and energies are taken to zero width. It was relaxed on 4×4×1 k-points, and its energy is on 7×7×2. The DFT code's search for lower electronic states ran on each final structure, on the coarser mesh, and included magnetic ones. PBEsol and RPBE repeated the main sites as single points on r²SCAN's structures, at 360 and 360 eV. The structures were scaled by 0.997 for PBEsol and 1.027 for RPBE, which brings the pure host to that functional's own volume. There is no spin–orbit coupling, and no vibration or temperature. Neighbours are listed out to 3.08 Å, or to 1.22 times the nearest one's distance if that is more.", "known_errors": "No segregation energy has been checked directly. The changes that they imply in an intrinsic fault's energy missed their check against four measured alloys of Cu and Ag, with 5 to 10% of solute: all fell, as measured, but the median error was 75% (8 mJ/m²), and the three of Cu fell too far. Wider or longer cells, or denser k-meshes, moved the energies of ten substitutional solutes in nonmagnetic elemental metals by 0.005 eV (5%) on average, and at most by 0.02. Larger cells weren't tried in compounds. A search with three times the starts and no symmetry changed one of 13 cases drawn at random, none of them an interstitial, by over 0.01 eV. That was Ni in TiN, by 0.06, which can leave its site in several directions. A metal's expansion is an estimate, corrected by the finer mesh's stress and a guessed stiffness, and can differ by 0.05 Å from its relaxed structure's.", "segregation_energy_on_the_site_nearest_the_fault's_middle_eV": {"r2SCAN": 0.021, "PBEsol": 0.021, "RPBE": 0.023}, "agreement": "The methods agree on the sign. They span 0.002, or 9% of their mean size.", "lowest_site_near_the_fault": {"height_ang": -5.17, "segregation_energy_eV": {"r2SCAN": -0.014, "PBEsol": -0.013, "RPBE": -0.01}}, "sites": [{"height_ang": -1.04, "segregation_energy_eV": {"r2SCAN": 0.021, "PBEsol": 0.021, "RPBE": 0.023}, "r2SCAN": {"without_the_guest": {"stacking": "hexagonal", "neighbours_ang": "9 Cu at 2.529, 3 Cu at 2.535", "bader_charge_e": 0.0}, "neighbours_ang": "6 Cu at 2.558, 3 Cu at 2.564, 3 Cu at 2.574", "move_off_the_site_ang": 0.01, "bader_charge_e": -0.67, "segregation_on_the_coarser_mesh_eV": 0.016}}, {"height_ang": -3.1, "segregation_energy_eV": {"r2SCAN": -0.002, "PBEsol": -0.001, "RPBE": 0.003}, "r2SCAN": {"without_the_guest": {"stacking": "cubic", "neighbours_ang": "12 Cu at 2.528", "bader_charge_e": 0.0}, "neighbours_ang": "9 Cu at 2.558, 3 Cu at 2.567", "move_off_the_site_ang": 0.01, "bader_charge_e": -0.67, "segregation_on_the_coarser_mesh_eV": -0.001}}, {"height_ang": -5.17, "segregation_energy_eV": {"r2SCAN": -0.014, "PBEsol": -0.013, "RPBE": -0.01}, "r2SCAN": {"without_the_guest": {"stacking": "cubic", "neighbours_ang": "12 Cu at 2.528", "bader_charge_e": 0.0}, "neighbours_ang": "9 Cu at 2.559, 3 Cu at 2.563", "move_off_the_site_ang": 0.0, "bader_charge_e": -0.68, "segregation_on_the_coarser_mesh_eV": -0.011}}, {"height_ang": -9.3, "segregation_energy_eV": {"r2SCAN": -0.001}, "r2SCAN": {"without_the_guest": {"stacking": "cubic", "neighbours_ang": "12 Cu at 2.528", "bader_charge_e": 0.0}, "neighbours_ang": "6 Cu at 2.557, 6 Cu at 2.563", "move_off_the_site_ang": 0.0, "bader_charge_e": -0.68, "segregation_on_the_coarser_mesh_eV": -0.001}}, {"height_ang": 11.36, "role": "the reference", "stands_at_eV": 0.0, "r2SCAN": {"without_the_guest": {"stacking": "cubic", "neighbours_ang": "12 Cu at 2.528", "bader_charge_e": 0.0}, "neighbours_ang": "6 Cu at 2.558, 6 Cu at 2.564", "move_off_the_site_ang": 0.0, "bader_charge_e": -0.68}}], "change_in_the_fault's_energy_for_each_percent_of_those_sites_mJ_per_m2": {"about": "It's an estimate for dilute guests spread at random, with no segregation. One part sums the energies on the 6 atomic planes of Cu nearest the fault, and is uncertain by about 0.9, from the reference alone. The other is from the fault's own stress, as each per cent changes the lattice by +0.109%, taken as alike along all axes.", "r2SCAN": 0.6, "its_parts": {"from_the_sites": 0.3, "from_the_lattice": 0.4}}, "relaxation_volume_at_the_reference_from_the_cell's_pressure_r2SCAN_ang3": 3.7, "clean_fault_r2SCAN": {"energy_mJ_per_m2": 50.4, "expansion_along_the_normal_ang": 0.01, "volume_for_each_site_ang3": 11.43}, "perfect_crystal_r2SCAN": {"space_group": "Fm-3m (225)", "unstrained_cell_to_which_the_indices_refer": {"a_ang": 3.576, "b_ang": 3.576, "c_ang": 3.576, "alpha": 90.0, "beta": 90.0, "gamma": 90.0}, "bulk_modulus_at_fixed_shape_and_sites_GPa": 162}, "structures_r2SCAN": {"about": "The atoms are those nearest the guest, in Å from it, with z along the fault's normal.", "cell_ang": [[7.585, -4.379, 0.0], [0.0, 8.759, 0.0], [0.0, 0.0, 22.719]], "at_a_height_of_-1.04_ang": ["Ir 0.000 0.000 0.000", "Cu 1.288 2.211 0.009", "Cu 2.558 0.010 0.009", "Cu -1.271 -2.220 0.009", "Cu 1.271 -2.220 0.009", "Cu -2.558 0.010 0.009", "Cu -1.288 2.211 0.009", "Cu 1.280 0.739 -2.095", "Cu 0.000 -1.478 -2.095", "Cu -1.280 0.739 -2.095", "Cu 1.274 0.736 2.112", "Cu 0.000 -1.471 2.112", "Cu -1.274 0.736 2.112", "Cu -2.526 -1.458 -2.064", "Cu 2.526 -1.458 -2.064", "Cu 0.000 2.917 -2.064", "Cu -2.529 -1.460 2.088", "Cu 2.529 -1.460 2.088", "Cu 0.000 2.921 2.088", "Cu 0.000 0.000 4.163", "Cu -3.780 -2.183 0.010", "Cu 0.000 4.365 0.010", "Cu 3.780 -2.183 0.010", "Cu 1.263 -3.658 -2.065", "Cu -2.537 2.923 -2.065", "Cu -1.266 -0.731 -4.141", "Cu 0.000 1.461 -4.141", "Cu 1.266 -0.731 -4.141", "Cu 1.264 -3.655 2.090", "Cu -2.534 2.922 2.090"], "at_the_reference": ["Ir 0.000 0.000 0.000", "Cu 1.279 2.215 0.000", "Cu 2.558 0.000 0.000", "Cu -1.279 -2.215 0.000", "Cu 1.279 -2.215 0.000", "Cu -2.558 0.000 0.000", "Cu -1.279 2.215 0.000", "Cu 1.280 0.739 -2.095", "Cu -1.280 -0.739 2.095", "Cu 1.280 -0.739 2.095", "Cu 0.000 -1.478 -2.095", "Cu 0.000 1.478 2.095", "Cu -1.280 0.739 -2.095", "Cu 2.530 1.461 2.073", "Cu -2.530 -1.461 -2.073", "Cu 0.000 -2.922 2.073", "Cu 2.530 -1.461 -2.073", "Cu -2.530 1.461 2.073", "Cu 0.000 2.922 -2.073", "Cu 3.793 2.190 0.000", "Cu 0.000 4.379 0.000", "Cu 3.793 -2.190 0.000", "Cu 2.534 -2.924 2.071", "Cu 1.265 -3.656 -2.071", "Cu -1.265 3.656 2.071", "Cu -2.534 2.924 -2.071", "Cu 1.265 0.730 4.144", "Cu -1.265 -0.730 -4.144", "Cu 0.000 -1.461 4.144", "Cu 1.265 -0.730 -4.144"]}, "run_times": ["r²SCAN relaxation of the perfect crystal, in the DFT code (1 atoms): 12 s on 8 vCPUs (AMD EPYC).", "r²SCAN relaxation of a fault, with single points of it and of the perfect crystal, in the DFT code (11 atoms): 221 s on 16 vCPUs (AMD EPYC).", "a search of a guest's sites and forms on the learned potential PET-MAD (132 atoms): 43 s on 16 vCPUs (Intel Xeon).", "r²SCAN runs of the wide cell without a guest, in the DFT code, 2 runs (132 atoms): 40 to 160 s each on 16 vCPUs (AMD EPYC).", "r²SCAN relaxation and single point of a guest at one site, in the DFT code, 5 runs (132 atoms): 775 to 1,308 s each on 16 vCPUs (AMD EPYC).", "PBEsol search for the perfect crystal's volume, in the DFT code (1 atoms): 4 s on 8 vCPUs (AMD EPYC).", "PBEsol single points on r²SCAN's structures, in the DFT code, 4 runs (132 atoms): 365 to 777 s each on 16 vCPUs (AMD EPYC).", "RPBE search for the perfect crystal's volume, in the DFT code (1 atoms): 6 s on 8 vCPUs (AMD EPYC).", "RPBE single points on r²SCAN's structures, in the DFT code, 4 runs (132 atoms): 218 to 501 s each on 16 vCPUs (AMD EPYC)."]}